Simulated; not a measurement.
{"formula": "Ca2RhZn", "space_group": "P2_1/m", "property": "plasma frequency and Fermi velocity", "method": {"name": "r²SCAN", "program": "The DFT code and BoltzTraP2 26.3.1", "known_error": "In our tests on 28 metals, its plasma frequencies missed the measured ones by 13% in the median and were mostly too high, most of all in the magnets Fe and FeSn, at 1.7 and 2.6 times the measured."}, "notes": ["BoltzTraP2 interpolated the bands from 818 irreducible k-points. The sums over the Fermi surface are at 300 K, without spin–orbit coupling. The plasma frequency is Drude's, unscreened. All electrons are taken to have one mean free path λ, which isn't calculated. Correlations that make electrons heavier are left out."], "values": {"plasma_frequency_eV": 3.54, "rms_fermi_velocity_1e5_m_per_s": 5.62, "resistivity_times_mean_free_path_1e-16_ohm_m2": 23.6, "lowest_plasma_frequency_eV": 2.63, "highest_plasma_frequency_eV": 4.19, "resistivity_times_mean_free_path_along_best_axis_1e-16_ohm_m2": 17.1, "resistivity_times_mean_free_path_along_worst_axis_1e-16_ohm_m2": 39.1}, "structure": {"cell": {"a": 5.877, "b": 4.175, "c": 8.292, "beta": 109.82}, "sites": [["Ca", "2e", 0.1924, 0.25, 0.4204], ["Ca", "2e", 0.7281, 0.25, 0.9377], ["Rh", "2e", 0.1675, 0.25, 0.7791], ["Zn", "2e", 0.6465, 0.25, 0.2812]], "relaxed_in": "r²SCAN", "starting_structure": "a calculated one from the Alexandria database"}, "ground_state": {"method": "r²SCAN", "program": "dft", "energy_above_hull_meV_per_atom": 0, "magnetic_order": "none"}, "notes_on_the_results": {"notes": ["The plasma frequency is 4.19 eV along b, 3.63 at 6° from [101] and 2.63 at 15° from [10−1], with a root mean square of 3.54. On their own k-mesh, these sums have 0.36 states per eV and atom at the Fermi level.", "The resistivity times λ is 17.1 × 10⁻¹⁶ Ω m² along b, 23.3 at 9° from [101] and 39.1 at 11° from [10−1], with a harmonic mean of 23.6."]}, "run_times": {"this_property": ["r²SCAN single point with band energies, 5 runs (8 atoms, 240 k-points): from 11 s (bands at 112 k-points) to 24 s (bands at 818 k-points) on 16 vCPUs (AMD EPYC), summing to 74 s.", "BoltzTraP2, band interpolation and Boltzmann transport, 3 runs (8 atoms, 4 bands): from 4 s (112 irreducible k-points) to 8 s (818 irreducible k-points) on 4 vCPUs (AMD EPYC), summing to 16 s.", "Together these used 21 vCPU-minutes."]}}